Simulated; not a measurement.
{"formula": "CeB4", "space_group": "P4/mbm", "property": "relaxed structure and ground state", "method": {"name": "optB88-vdW", "program": "VASP 6.6.1", "in_general": "The crystal is relaxed with density functional theory in VASP, a plane-wave PAW code, using optB88-vdW, a nonlocal van der Waals functional, with spin. DFT starts from a learned potential's guess (PET-MAD or PET-OMat) where that lies near the starting structure, and from the starting structure too where the guess goes far. A few collinear magnetic orders are tried wherever a moment survives, and the relaxation keeps the starting symmetry unless such an order lowers it. All this is at 0 K, for perfectly ordered crystals, without zero-point energy, spin–orbit coupling or a Hubbard U. VASP gives the energies, forces and stresses, and our own optimiser moves the atoms and the cell, with the stress corrected for the finite cutoff."}, "notes": ["Ce's 4f electrons are in the valence. Functionals often place such levels poorly, and we haven't tested optB88-vdW on them."], "values": {"volume_Å3_per_atom": 10.56, "density_g_per_cm3": 5.77, "formation_energy_eV_per_atom": -0.625, "band_gap_eV": 0.0, "magnetic_order": "none"}, "structure": {"cell": {"a": 7.187, "c": 4.088}, "sites": [["Ce", "4g", 0.1864, 0.6864, 0], ["B", "4e", 0, 0, 0.2016], ["B", "4h", 0.4116, 0.9116, 0.5], ["B", "8j", 0.0387, 0.176, 0.5]], "relaxed_in": "optB88-vdW", "starting_structure": "a measured one from the Crystallography Open Database", "before_relaxation": {"space_group": "P4/mbm", "cell": {"a": 7.203, "c": 4.101}, "sites": [["Ce", "4g", 0.1855, 0.6855, 0], ["B", "4e", 0, 0, 0.202], ["B", "4h", 0.412, 0.912, 0.5], ["B", "8j", 0.0388, 0.1745, 0.5]]}}, "measured": ["Measured at an unlisted temperature: a = 7.203 Å and c = 4.101 Å (Zeitschrift für Naturforschung B 62, 896, 2007; COD 7209492). The relaxed volume is 0.8% smaller. In the measured cell, the relaxed fractional coordinates put every atom within 0.02 Å of its measured place."], "notes_on_the_results": {"notes": ["Relaxed CeB₄: space group P4/mbm, 20 atoms in the primitive cell, 10.56 Å³ per atom, 5.77 g/cm³", "Neighbours: Ce has 18 B at 2.75 to 3.07 Å and 5 Ce (4 at 3.71 and 1 at 3.79 Å). B1 has 5 B (1 at 1.65 and 4 at 1.78 Å) and 4 Ce at 2.75 Å. B2 has 3 B (2 at 1.73 and 1 at 1.80 Å) and 6 Ce (4 at 2.93 and 2 at 3.07 Å). B3 has 5 B (1 at 1.73, 2 at 1.78 and 2 at 1.83 Å) and 4 Ce (2 at 2.79 and 2 at 2.84 Å).", "Formation energy: −0.625 eV per atom, from fcc Ce (space group Fm-3m) and α-rhombohedral B (space group R-3m).", "Magnetism: no moments survive from a start with parallel spins.", "Band gap (optB88-vdW): none, so it is a metal. The density of states at the Fermi level, averaged over about 0.1 eV, is 0.72 per eV per atom."]}, "run_times": {"this_calculation": ["VASP, optB88-vdW single point, 2 runs (20 atoms): 87 s (24 k-points, spin-polarised, light settings) and 3.2 min (216 k-points) on 32 vCPUs.", "The learned potential PET-OMat, finite-difference Hessian to precondition DFT's relaxation (20 atoms): 10 s on 4 vCPUs (AMD EPYC).", "VASP, optB88-vdW relaxation (20 atoms, 80 k-points, 4 steps): 2.9 min on 32 vCPUs (AMD EPYC).", "VASP, optB88-vdW single point with band energies (20 atoms, 216 k-points, bands at 77 k-points): 4.2 min on 32 vCPUs (Intel Xeon).", "Together these used 6.3 vCPU-hours."]}}